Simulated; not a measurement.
{"formula": "SrIn2GeSi", "space_group": "P3m1", "property": "electric field gradients and quadrupole couplings", "method": {"name": "r²SCAN", "program": "dft", "known_error": "In our tests on 74 crystals, 83 quadrupole couplings of various elements lay typically 10% from the measured ones, and within 25% four times in five, though small ones can be far off."}, "notes": ["The gradients are for atoms at rest. Vzz is the tensor's principal value of largest size. A coupling is the size of eQVzz/h, for the isotope's tabulated quadrupole moment Q (Stone, IAEA, INDC(NDS)-0833, 2021). A site's number counts its element's sites in the structure's order.", "Spin–orbit coupling is left out, which can move the gradients at and beside In. In our tests it moved some heavy elements' by next to nothing, and Bi's in Bi₂Se₃ by over half."], "caution": "Some of these results are doubtful; see the notes after them.", "structure": {"cell": {"a": 4.473, "c": 7.616}, "sites": [["Sr", "1a", 0, 0, 0], ["In", "1b", "1/3", "2/3", 0.3595], ["In", "1c", "2/3", "1/3", 0.636], ["Ge", "1b", "1/3", "2/3", 0.7468], ["Si", "1c", "2/3", "1/3", 0.2606]], "relaxed_in": "r²SCAN", "starting_structure": "a calculated one from the Open Quantum Materials Database"}, "values": {"sites": {"Sr": {"Vzz_1e21_V_per_m2": 0.81, "asymmetry": 0.0, "isotope": "87Sr", "quadrupole_coupling_size_MHz": 6.0, "highest_NQR_line_MHz": 0.999}, "In1": {"Vzz_1e21_V_per_m2": 6.4, "asymmetry": 0.0, "Vzz_axis": "along c (towards a neighbouring Ge)", "isotope": "115In", "quadrupole_coupling_size_MHz": 120, "highest_NQR_line_MHz": 19.9}, "In2": {"Vzz_1e21_V_per_m2": 3.55, "asymmetry": 0.0, "Vzz_axis": "along c (towards a neighbouring Si)", "isotope": "115In", "quadrupole_coupling_size_MHz": 66.3, "highest_NQR_line_MHz": 11.0}, "Ge": {"Vzz_1e21_V_per_m2": -0.53, "asymmetry": 0.0, "isotope": "73Ge", "quadrupole_coupling_size_MHz": 2.5, "highest_NQR_line_MHz": 0.416}, "Si": {"Vzz_1e21_V_per_m2": -0.93, "asymmetry": 0.0}}}, "ground_state": {"method": "r²SCAN", "program": "dft", "energy_above_hull_meV_per_atom": 62, "magnetic_order": "none"}, "notes_on_the_results": {"notes": ["By Löwdin's projections, In1's p orbital along the axis of Vzz holds 0.59 electrons, and the two across it 0.62 each on average; In2's p orbital along the axis of Vzz holds 0.59 electrons, and the two across it 0.60 each on average. These counts move charge from anions to cations, so they compare only between sites with like neighbours, and to about 0.03 electron. In our tests an imbalance of under 0.2 electron followed the gradient poorly.", "At Sr, Ge and Si, a coarser mesh of k-points may change the gradient by up to a quarter, or by 0.04 × 10²¹ V/m² where it is small."]}, "run_times": {"this_property": ["r²SCAN single point with electric field gradients (5 atoms, 3,564 k-points): 11 s on 16 vCPUs (AMD EPYC).", "r²SCAN single point with electric field gradients (5 atoms, 1,764 k-points): 23 s on 4 vCPUs (AMD EPYC).", "r²SCAN single point (5 atoms, 847 k-points): 20 s on 4 vCPUs (AMD EPYC).", "Together these used 5.8 vCPU-minutes."]}}